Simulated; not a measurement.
{"formula": "Ru3Sn7", "space_group": "Im-3m", "property": "lattice thermal conductivity", "of": {"temperature_K": 600}, "method": {"name": "the phonons' Boltzmann equation with three-phonon, four-phonon and isotope scattering but none by electrons, and wave-like tunnelling between branches, on forces from r²SCAN", "program": "The DFT code, phono3py 4.13 and FourPhonon 1.3, with our own scripts for the force constants", "known_error": "In our test on six metals, against the lattice's part in published calculations that have the electrons' scattering, three came within 15% and three were about 2 to 4 times too high, and four carbides and nitrides that we checked for their high values were 4 to 9 times too high."}, "notes": ["The conductivity is a mean over directions, for the perfect lattice as it is at 0 K, whether or not that survives to this temperature.", "The force constants were fitted to the forces in 34 randomly displaced supercells, without the long-range forces of Born charges, which need a gap.", "In r²SCAN the crystal has no gap, or one of under 0.1 eV. Heat that electrons carry, which is most of a good metal's, is left out, and so is their scattering of phonons. In our test, InAs, InSb and black phosphorus, whose calculated gaps are under 0.1 eV, came within 13% of their measured conductivities. Cu, TiC and θ-TaN came within 15% of the lattice's part in published calculations that have that scattering, but W was 4 times as high. Al was about 2 to 3.5 times as high as published even without it. TiN, HfN, TaC and NbC, which were checked for their high values, were 4 to 9 times as high as published lattice parts.", "The strongest bonds set the cubic forces' share, which says little of a loosely held atom.", "The carriers' medians are weighted by the heat that each mode carries, and that of the free path needn't be the product of the other two. These medians follow whichever modes still carry the heat, so more scattering can raise them.", "Branches are counted from the lowest at each wavevector.", "The phonons' mesh has 343 wavevectors, and a listed mode's share of the heat is that of all its equivalent wavevectors together. The modes nearest Γ also stand for the longer waves that the mesh misses, so their shares, and those of the lowest frequencies, depend on the mesh.", "Tunnelling between branches is in the conductivity, and is left out of the shares of the heat and of the medians. Tunnelling isn't calculated again for any figure in grains, with one isotope or without four-phonon scattering.", "The grains' walls are taken to scatter every phonon.", "The heat capacity and the diffusivity too are the vibrations' alone.", "The supercells' electrons are smeared by 0.2 eV, which weakens any anomaly that comes from the Fermi surface.", "Wavevectors q are in the reciprocal axes of the conventional cell.", "The values leave out spin–orbit coupling."], "values": {"conductivity_W_per_m_K": 1.9, "isotopically_pure_conductivity_W_per_m_K": 1.9, "conductivity_in_100_nm_grains_W_per_m_K": 1.5, "lattice_thermal_diffusivity_mm2_per_s": 0.94, "isochoric_heat_capacity_MJ_per_m3_K": 1.98, "heat_carriers": {"median_free_path_nm": 19, "median_speed_km_per_s": 2.4, "median_lifetime_ps": 5.9, "percent_of_heat_capacity_that_carries_half_the_heat": 0.74}, "frequency_below_which_heat_is_carried_cm-1": {"50%": 41, "90%": 96}, "percent_of_heat_by_frequency_cm-1": {"0 to 20": 20, "20 to 40": 29, "40 to 60": 20, "60 to 80": 14, "80 to 100": 8, "100 to 120": 3, "120 to 140": 1, "over 140": 4}, "percent_of_heat_by_branch": {"1": 18, "2": 31, "3": 20, "4": 9, "5": 1, "6": 1, "7 to 60": 20}, "modes_that_carry_the_most_heat": [{"branch": 2, "at": "q = (1/7, 1/7, 0)", "equivalent_wavevectors": 12, "frequency_cm-1": 19, "speed_km_per_s": 2.6, "lifetime_ps": 48, "percent_of_heat": 13.3}, {"branch": 3, "at": "q = (1/7, 1/7, 0)", "equivalent_wavevectors": 12, "frequency_cm-1": 32, "speed_km_per_s": 4.3, "lifetime_ps": 17, "percent_of_heat": 12.6}, {"branch": 1, "at": "q = (1/7, 1/7, 0)", "equivalent_wavevectors": 12, "frequency_cm-1": 14, "speed_km_per_s": 2.0, "lifetime_ps": 30, "percent_of_heat": 4.7}, {"branch": 2, "at": "q = (2/7, 1/7, 1/7)", "equivalent_wavevectors": 24, "frequency_cm-1": 30, "speed_km_per_s": 2.5, "lifetime_ps": 12, "percent_of_heat": 4.2}, {"branch": 3, "at": "q = (2/7, 1/7, 1/7)", "equivalent_wavevectors": 24, "frequency_cm-1": 54, "speed_km_per_s": 3.7, "lifetime_ps": 5.0, "percent_of_heat": 4.0}, {"branch": 4, "at": "q = (3/7, 1/7, 0)", "equivalent_wavevectors": 24, "frequency_cm-1": 71, "speed_km_per_s": 3.9, "lifetime_ps": 5.0, "percent_of_heat": 3.9}, {"branch": 3, "at": "q = (2/7, 0, 0)", "equivalent_wavevectors": 6, "frequency_cm-1": 48, "speed_km_per_s": 4.5, "lifetime_ps": 9.9, "percent_of_heat": 3.2}, {"branch": 1, "at": "q = (2/7, 1/7, 1/7)", "equivalent_wavevectors": 24, "frequency_cm-1": 27, "speed_km_per_s": 2.2, "lifetime_ps": 11, "percent_of_heat": 3.2}], "heat_capacity_weighted_anharmonic_linewidth_percent_of_frequency": 3.4, "cubic_forces_at_classical_thermal_displacements_percent_of_harmonic": 25, "four_phonon_percent_of_heat_carrying_phonons_scattering": 7, "tunnelling_percent_of_conductivity": 15}, "structure": {"cell": {"a": 9.397}, "sites": [["Ru", "12e", 0.345, 0, 0], ["Sn", "12d", 0.25, 0, 0.5], ["Sn", "16f", 0.1606, 0.1606, 0.1606]], "relaxed_in": "r²SCAN", "starting_structure": "a measured one from the Crystallography Open Database"}, "ground_state": {"method": "r²SCAN", "program": "dft", "energy_above_hull_meV_per_atom": 0, "magnetic_order": "none"}, "notes_on_the_results": {"notes": ["The conductivity would be 6% higher without four-phonon scattering, and unchanged in the relaxation-time approximation.", "Our own correction for the longest sound waves, which phono3py's mesh samples poorly, gives 14% of the conductivity.", "A separate calculation of its harmonic spectrum, by frozen waves, found no imaginary mode at its own wavevectors."]}, "run_times": {"this_property": ["Drawing of randomly displaced supercells: 1 s on 4 vCPUs (Intel Xeon).", "r²SCAN single point, 38 runs: from 33 s (80 atoms, 2×2×2 k-mesh) to 2.6 min (100 atoms, 36 k-points) on 16 vCPUs, summing to 50 min.", "phono3py and FourPhonon, phonon Boltzmann transport with three-phonon scattering and randomly sampled four-phonon processes, after a fit of force constants to given forces (20 atoms, 343 three-phonon q-points): 76 s on 16 vCPUs (AMD EPYC).", "Together these used 14 vCPU-hours."]}}